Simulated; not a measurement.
{"formula": "IrGaGe2", "space_group": "Cmcm", "property": "plasma frequency and Fermi velocity", "method": {"name": "r²SCAN", "program": "The DFT code and BoltzTraP2 26.3.1", "known_error": "In our tests on 28 metals, its plasma frequencies missed the measured ones by 13% in the median and were mostly too high, most of all in the magnets Fe and FeSn, at 1.7 and 2.6 times the measured."}, "notes": ["BoltzTraP2 interpolated the bands from 714 irreducible k-points. The sums over the Fermi surface are at 300 K, without spin–orbit coupling. The plasma frequency is Drude's, unscreened. All electrons are taken to have one mean free path λ, which isn't calculated. Correlations that make electrons heavier are left out."], "values": {"plasma_frequency_eV": 3.21, "rms_fermi_velocity_1e5_m_per_s": 5.86, "resistivity_times_mean_free_path_1e-16_ohm_m2": 32.6, "lowest_plasma_frequency_eV": 1.78, "highest_plasma_frequency_eV": 3.98, "resistivity_times_mean_free_path_along_best_axis_1e-16_ohm_m2": 24.5, "resistivity_times_mean_free_path_along_worst_axis_1e-16_ohm_m2": 72.1}, "structure": {"cell": {"a": 3.928, "b": 8.562, "c": 7.856}, "sites": [["Ir", "4c", 0, 0.2081, 0.25], ["Ga", "4c", 0, 0.9144, 0.25], ["Ge", "8f", 0, 0.3606, 0.5448]], "relaxed_in": "r²SCAN", "starting_structure": "a calculated one from the Alexandria database"}, "ground_state": {"method": "r²SCAN", "program": "dft", "energy_above_hull_meV_per_atom": 131, "magnetic_order": "none"}, "notes_on_the_results": {"notes": ["The plasma frequency is 3.98 eV along a, 3.46 along c and 1.78 along b, with a root mean square of 3.21. On their own k-mesh, these sums have 0.19 states per eV and atom at the Fermi level.", "The resistivity times λ is 24.5 × 10⁻¹⁶ Ω m² along a, 26.7 along c and 72.1 along b, with a harmonic mean of 32.6."]}, "run_times": {"this_property": ["r²SCAN single point with band energies (8 atoms, 400 k-points, bands at 118 k-points): 21 s on 4 vCPUs (AMD EPYC).", "r²SCAN single point with band energies, 4 runs (8 atoms, 400 k-points): from 11 s (bands at 276 k-points) to 15 s (bands at 714 k-points) on 16 vCPUs (AMD EPYC), summing to 54 s.", "BoltzTraP2, band interpolation and Boltzmann transport, 3 runs (8 atoms, 4 bands): from 5 s (118 irreducible k-points) to 6 s (714 irreducible k-points) on 4 vCPUs (AMD EPYC), summing to 16 s.", "Together these used 17 vCPU-minutes."]}}